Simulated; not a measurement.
{"formula": "La2Rh4PtSb3", "space_group": "P-4m2", "property": "optical response and colour of a metal", "method": {"name": "r²SCAN", "program": "dft", "known_error": "In our tests on 21 metals, its reflectance near 633 nm missed the measured one by 4 percentage points in the median, but by 19 to 28 in copper, TiN and AuAl₂, and in an earlier test by 38 in VN."}, "notes": ["The spectrum is that of independent particles, without local fields or spin–orbit coupling. The free electrons' damping isn't calculated, but taken as 0.1 eV. The transitions between bands are smeared by 0.1 eV, and their lifetimes, which would smooth peaks and dips, are left out.", "A reflectance is a flat surface's at normal incidence, and the colour is that of its mirror reflection in daylight. They and ε are means over polarisations. The film is free-standing and has that mean ε, and the sunlight is AM1.5G. The sphere is far smaller than the wavelength, and a value for a range is a mean over photon energy.", "r²SCAN misplaces the f levels of La, so the transitions from or to them are unreliable.", "The lowest plasmon is taken as the first energy at which ε₁ rises through zero with an ε₂ under 2, or under 5 if that zero is sharp. The strongest peak of energy loss can lie far higher. Over 8 eV ε₁ often grazes zero, so the plasmon can be many eV wide, and another zero could have counted. Its energy hasn't been tested against measurement."], "structure": {"cell": {"a": 4.226, "c": 11.71}, "sites": [["La", "2g", 0, 0.5, 0.2733], ["Rh", "1a", 0, 0, 0], ["Rh", "1b", 0.5, 0.5, 0], ["Rh", "2g", 0, 0.5, 0.6542], ["Pt", "1c", 0.5, 0.5, 0.5], ["Sb", "1d", 0, 0, 0.5], ["Sb", "2g", 0, 0.5, 0.8711]], "relaxed_in": "r²SCAN", "starting_structure": "a calculated one from the Alexandria database"}, "values": {"unscreened_plasma_energy_of_free_electrons_eV": 3.26, "least_unscreened_plasma_energy_over_polarisations_eV": 2.29, "polarisation_of_plasmon_and_onset": "across c", "lowest_plasmon_eV": 14.21, "interband_onset_eV": null, "reflectance_percent": {"450 nm": 44, "550 nm": 48, "633 nm": 52, "650 nm": 53}, "permittivity_at_633_nm": {"ε1": -1.1, "ε2": 16}, "interband_ε2": {"0.5 eV": 67, "0.75 eV": 45, "1 eV": 31, "1.25 eV": 27, "1.5 eV": 21, "2 eV": 15, "3 eV": 12, "5 eV": 8.7}, "plasmonic_quality_−ε1/ε2_at_633_nm": 0.07, "colour_CIELAB": {"L*": 75, "a*": 2, "b*": 4, "C*": 4}, "sunlight_absorbed_by_an_opaque_piece_percent": 45, "daylight_through_a_10_nm_film_percent": 31, "width_of_hyperbolic_range_eV": 0.0, "absorption_of_a_small_sphere_in_water_um2_per_um3": {"400 to 700 nm": 18, "700 to 1350 nm": 6.0}, "mean_interband_ε2_from_800_to_2500_nm": 36}, "ground_state": {"method": "r²SCAN", "program": "dft", "energy_above_hull_meV_per_atom": 51, "magnetic_order": "none"}, "notes_on_the_results": {"notes": ["The free electrons' plasma energy is 3.26 eV (3.7 across c and 2.3 along c). The plasmon is given for light polarised across c, where the crystal conducts best. That polarisation's ε₁ first rises through zero at 2.47 eV, but with an ε₂ of 12 that is too damped to count as a plasmon. The lowest zero that is sharp, or has little loss, is the plasmon at 14.21 eV.", "For light polarised across c, the ε₂ of the transitions between bands is already over 1 at 0.3 eV, the lowest energy that is looked at, so no onset is given. A clear window, in which it stays under 1 just above the plasmon, is looked for only where the plasmon lies under 5 eV.", "At 633 nm, by axis, ε is −3.1 + 16i across c and 2.8 + 16i along c. Depending on the polarisation, it reflects 54% across c and 47% along c, a contrast of 7 points.", "The absorption of a small sphere of it in water has no strong, clear peak between 0.5 and 5 eV, but rises to 54 μm² per μm³ by 5 eV. The sphere's plasmon needs ε₁ near −3.5 and a small ε₂.", "From 1.78 eV to 2.47 eV, ε₁ is negative for one polarisation and positive for another, and that is the widest of several such stretches. But to count as hyperbolic it has to be larger in size than ε₂ in both, and no such range is 0.05 eV wide. Within that stretch it comes nearest at 1.96 eV, where ε is −3.1 + 16i across c and 2.8 + 16i along c."]}, "run_times": {"this_property": ["r²SCAN single point with independent-particle optics (10 atoms, 300 k-points, 75-point k-mesh for the optics, 188 bands, k·p interpolation between the k-points): 64 s on 4 vCPUs (AMD EPYC)."]}}